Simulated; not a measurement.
{"formula": "UCuSn", "space_group": "P6_3/mmc", "property": "electric field gradients and quadrupole couplings", "method": {"name": "r²SCAN", "program": "dft", "known_error": "In our tests on 74 crystals, none a known magnet or with a U, 83 quadrupole couplings lay typically 10% from the measured ones, but small ones can be far off, and in four salts with nearly degenerate d orbitals Fe's Mössbauer splittings were mostly 1.6 to 3 times too large."}, "notes": ["The gradients are for atoms at rest. Vzz is the tensor's principal value of largest size. A coupling is the size of eQVzz/h, for the isotope's tabulated quadrupole moment Q (Stone, IAEA, INDC(NDS)-0833, 2021).", "Spin–orbit coupling is left out, which can move the gradients at and beside U and Sn. In our tests it moved some heavy elements' by next to nothing, and Bi's in Bi₂Se₃ by over half.", "The gradients are those of the magnetic state, whose order, uneven filling of the orbitals or slight distortion can give a site a gradient or an asymmetry that the structure's symmetry forbids. Where it makes a site's atoms differ, the largest is given. An NQR line leaves out the hyperfine field of that order, which would split it.", "The remaining notes are on the crystal's structure and ground state.", "A partly filled 5f shell has several states in r²SCAN, and a calculation can end in one that is up to 0.1 eV per atom above the lowest, with another gap and another ranking of the magnetic orders. In our tests, r²SCAN's volumes for metals with moments on uranium ran from 4% too small to 7% too large.", "DFT can miss strong correlation in the 5f bands of uranium, so the real states at the Fermi level may be quite different.", "r²SCAN can give a metal moments that are too large, or that the real one lacks, and can choose the wrong order."], "caution": "Some of these results are doubtful; see the notes after them.", "values": {"sites": {"U": {"Vzz_1e21_V_per_m2": null}, "Cu": {"Vzz_1e21_V_per_m2": 3.04, "asymmetry": 0.04, "Vzz_axis": "along c", "isotope": "63Cu", "quadrupole_coupling_size_MHz": 16.2, "highest_NQR_line_MHz": 8.09}, "Sn": {"Vzz_1e21_V_per_m2": -1.5, "asymmetry": 0.17}}}, "structure": {"cell": {"a": 4.559, "c": 7.577}, "sites": [["U", "2a", 0, 0, 0], ["Cu", "2c", "1/3", "2/3", 0.25], ["Sn", "2d", "1/3", "2/3", 0.75]], "relaxed_in": "r²SCAN", "starting_structure": "a calculated one from the Materials Project"}, "ground_state": {"method": "r²SCAN", "program": "dft", "energy_above_hull_meV_per_atom": 5, "magnetic_order": "antiferromagnetic"}, "notes_on_the_results": {"notes": ["In 10²¹ V/m², Vzz comes out as −11.3 (asymmetry 0.25) at U. That isn't given as a value, since the f shell may be partly filled, and this calculation can't be relied on for which of its orbitals are filled.", "By Löwdin's projections, Cu's d orbitals hold 9.71 electrons, and dxy + dx²−y² − (dxz + dyz)/2 − dz² is −0.07, with z along the axis of Vzz. These counts move charge from anions to cations, so they compare only between sites with like neighbours, and to about 0.03 electron. A positive imbalance makes Vzz more positive, but uneven p orbitals, which aren't counted, often outweigh it.", "At Sn, a coarser mesh of k-points may change the gradient by up to a quarter, or by 0.04 × 10²¹ V/m² where it is small.", "The remaining notes are on the crystal's structure and ground state.", "The crystal's relaxation moved far from the starting structure.", "The ground state's moments on uranium are the spins alone, without the orbital moments that spin–orbit coupling brings. The real moments on uranium, and their order, may be quite different, and in many such metals they vanish.", "In its magnetic order, a distortion strains the crystal by up to 0.9% and shifts atoms by up to 0.05 Å, which is averaged out in the structure that is given.", "Spin–orbit coupling takes the ground state's density of states at the Fermi level from 0.35 to 0.44 per eV per atom."]}, "run_times": {"this_property": ["r²SCAN single point with electric field gradients, 2 runs (12 atoms, spin-polarised): 85 s (320 k-points) and 2.3 min (672 k-points) on 16 vCPUs (AMD EPYC).", "r²SCAN single point (12 atoms, 320 k-points, spin-polarised): 88 s on 16 vCPUs (AMD EPYC).", "Together these used 83 vCPU-minutes."]}}